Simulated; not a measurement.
{"formula": "CaGeSeO6", "space_group": "P312", "property": "lattice thermal conductivity", "of": {"temperature_K": 600}, "method": {"name": "the phonons' Boltzmann equation with three-phonon, four-phonon and isotope scattering, and wave-like tunnelling between branches, on forces from r²SCAN", "program": "The DFT code, phono3py 4.13 and FourPhonon 1.3, with our own scripts for the force constants", "known_error": "In our test of r²SCAN near 300 K on 44 crystals that are bonded in three dimensions, it lay typically 13% above single crystals' measured values and 50% above polycrystals', and one in ten was off by a factor of 2."}, "notes": ["The crystal is taken as perfectly ordered, and any mixing of its elements on one kind of site, as in a solid solution, would usually lower the conductivity, and greatly if their masses differ widely.", "The conductivity is a mean over directions, for the perfect lattice as it is at 0 K, whether or not that survives to this temperature.", "The force constants were fitted to the forces in 158 randomly displaced supercells, with Born charges found by perturbation theory with r²SCAN.", "The strongest bonds set the cubic forces' share, which says little of a loosely held atom.", "The carriers' medians are weighted by the heat that each mode carries, and that of the free path needn't be the product of the other two. These medians follow whichever modes still carry the heat, so more scattering can raise them.", "The carriers' speed along a direction is only its part that way, and the figures that name no direction are of the mean.", "Branches are counted from the lowest at each wavevector.", "The phonons' mesh has 1,089 wavevectors, and a listed mode's share of the heat is that of all its equivalent wavevectors together. The modes nearest Γ also stand for the longer waves that the mesh misses, so their shares, and those of the lowest frequencies, depend on the mesh.", "Tunnelling between branches is in the conductivity, and is left out of the shares of the heat and of the medians.", "Wavevectors q are in the reciprocal axes of the conventional cell.", "The remaining notes are on the crystal's structure and ground state.", "The gap in r²SCAN is typically 20 to 30% too narrow, by our tests."], "values": {"conductivity_W_per_m_K": 6.5, "conductivity_by_axis_W_per_m_K": {"a": 8.0, "b": 8.0, "c": 3.4}, "isotopically_pure_conductivity_W_per_m_K": 6.5, "conductivity_in_100_nm_grains_W_per_m_K": 5.1, "conductivity_by_axis_within_one_100_nm_grain_W_per_m_K": {"a": 6.3, "b": 6.3, "c": 2.6}, "frequency_below_which_heat_is_carried_in_100_nm_grains_cm-1": {"50%": 113, "90%": 319}, "percent_of_heat_by_the_lowest_three_branches_in_100_nm_grains": 76, "lattice_thermal_diffusivity_mm2_per_s": 2.0, "isochoric_heat_capacity_MJ_per_m3_K": 3.22, "heat_carriers": {"median_free_path_nm": 16, "median_speed_km_per_s": 3.8, "median_lifetime_ps": 4.2, "percent_of_heat_capacity_that_carries_half_the_heat": 1.3}, "heat_carriers_along_the_best_direction": {"median_speed_km_per_s": 3.1, "median_lifetime_ps": 4.1, "percent_of_heat_capacity_that_carries_half_the_heat": 0.84}, "heat_carriers_along_the_worst_direction": {"median_speed_km_per_s": 2.2, "median_lifetime_ps": 6.0, "percent_of_heat_capacity_that_carries_half_the_heat": 0.53}, "frequency_below_which_heat_is_carried_cm-1": {"50%": 101, "90%": 254}, "percent_of_heat_by_frequency_cm-1": {"0 to 50": 13, "50 to 100": 36, "100 to 150": 28, "150 to 200": 10, "200 to 250": 3, "250 to 300": 2, "300 to 350": 2, "350 to 400": 1, "over 400": 5}, "percent_of_heat_by_branch": {"1": 20, "2": 25, "3": 36, "4": 3, "5": 2, "6": 1, "7 to 27": 13}, "modes_that_carry_the_most_heat": [{"branch": 3, "at": "q = (1/11, 0, 0)", "equivalent_wavevectors": 6, "frequency_cm-1": 59, "speed_km_per_s": 8.1, "lifetime_ps": 20, "percent_of_heat": 8.2}, {"branch": 2, "at": "q = (1/11, 0, 1/9)", "equivalent_wavevectors": 12, "frequency_cm-1": 40, "speed_km_per_s": 3.8, "lifetime_ps": 23, "percent_of_heat": 3.8}, {"branch": 3, "at": "q = (1/11, 0, 1/9)", "equivalent_wavevectors": 12, "frequency_cm-1": 67, "speed_km_per_s": 7.2, "lifetime_ps": 6.2, "percent_of_heat": 3.6}, {"branch": 1, "at": "q = (1/11, 0, 1/9)", "equivalent_wavevectors": 12, "frequency_cm-1": 39, "speed_km_per_s": 4.5, "lifetime_ps": 12, "percent_of_heat": 2.8}, {"branch": 3, "at": "q = (1/11, 1/11, 0)", "equivalent_wavevectors": 6, "frequency_cm-1": 101, "speed_km_per_s": 7.8, "lifetime_ps": 7.8, "percent_of_heat": 2.3}, {"branch": 3, "at": "q = (2/11, 0, 1/9)", "equivalent_wavevectors": 12, "frequency_cm-1": 118, "speed_km_per_s": 7.2, "lifetime_ps": 4.6, "percent_of_heat": 2.1}, {"branch": 2, "at": "q = (1/11, 0, 0)", "equivalent_wavevectors": 6, "frequency_cm-1": 34, "speed_km_per_s": 4.7, "lifetime_ps": 14, "percent_of_heat": 2.0}, {"branch": 3, "at": "q = (2/11, −1/11, 1/9)", "equivalent_wavevectors": 6, "frequency_cm-1": 97, "speed_km_per_s": 6.8, "lifetime_ps": 8.1, "percent_of_heat": 1.7}], "heat_capacity_weighted_anharmonic_linewidth_percent_of_frequency": 2.1, "cubic_forces_at_classical_thermal_displacements_percent_of_harmonic": 16, "four_phonon_percent_of_heat_carrying_phonons_scattering": 6, "tunnelling_percent_of_conductivity": 6}, "structure": {"cell": {"a": 4.871, "c": 5.08}, "sites": [["Ca", "1a", 0, 0, 0], ["Ge", "1d", "1/3", "2/3", 0.5], ["Se", "1f", "2/3", "1/3", 0.5], ["O", "6l", 0.3824, 0.0131, 0.7028]], "relaxed_in": "r²SCAN", "starting_structure": "a calculated one from the Open Quantum Materials Database"}, "ground_state": {"method": "r²SCAN", "program": "dft", "energy_above_hull_meV_per_atom": 84, "magnetic_order": "none"}, "notes_on_the_results": {"notes": ["The conductivity would be 6% higher without four-phonon scattering, and 1% higher in the relaxation-time approximation.", "Our own correction for the longest sound waves, which phono3py's mesh samples poorly, gives 10% of the conductivity.", "The grains' walls are taken to scatter every phonon. The conductivity in grains includes 0.40 W/(m K) of tunnelling, which was calculated again with the walls' scattering added to the modes' widths. The values by axis within one grain include tunnelling.", "Tunnelling isn't calculated again for the mean values without four-phonon scattering and with one isotope of each element, but is held at 0.39 W/(m K).", "By the fitted force constants, the lowest optical mode at Γ is 193 cm⁻¹, moving the atoms mostly perpendicular to c, with 84% of its kinetic energy on Ca; and the lowest mode of the waves that double the cell, at A, is 78 cm⁻¹, moving the atoms mostly perpendicular to c, with 38% of its kinetic energy on O, 32% on Se and 31% on Ge. A mode can be low because its atoms are heavy, so these shares needn't show which atom is held most loosely.", "A separate calculation of its harmonic spectrum, by frozen waves, found no imaginary mode at its own wavevectors."]}, "run_times": {"this_property": ["Drawing of randomly displaced supercells: 1 s on 4 vCPUs (AMD EPYC).", "r²SCAN single point, 140 runs: from 7 s (27 atoms, 12 k-points) to 22 s (45 atoms, 9 k-points) on 4 vCPUs, summing to 32 min.", "r²SCAN single point, 22 runs (45 atoms, 12 k-points): 8 to 11 s each on 16 vCPUs (AMD EPYC), summing to 3.5 min.", "r²SCAN DFPT permittivity and Born charges with their ground state (9 atoms, 5×5×5 k-mesh, further k-points of its own for the field's response): 14 s on 4 vCPUs (AMD EPYC).", "phono3py and FourPhonon, phonon Boltzmann transport with three-phonon scattering and randomly sampled four-phonon processes, after a fit of force constants to given forces (9 atoms, 1,089 three-phonon q-points): 6.3 min on 16 vCPUs (AMD EPYC).", "Together these used 4.8 vCPU-hours."]}}